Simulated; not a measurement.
{"material": "Cu2SnTe3", "space_group": "Imm2 (44)", "method": "Plane-wave PAW DFT in our DFT code, on a perfect, fully ordered crystal, which may really be disordered, or stable only at another pressure or temperature. The main method, r²SCAN, relaxed it at 0 K within its space group, and searched its primitive cell for a lower electronic or magnetic state. Its Fermi surface is in r²SCAN, PBEsol, LAK (the meta-GGA of Lebeda, Aschebrock and Kümmel), HSE06 and r²SCAN with spin–orbit coupling, all from that structure and any moments, with no further search. Spin–orbit coupling is left out unless it's named. The interpolated bands were cut into sheets at a row of energies, for a thermal mean at 295 K, and Chambers's formula was summed over the electrons' semiclassical orbits on them, without magnetic breakdown. Except in any section on phonons, the scattering isn't calculated. Every state is assumed to have either the same mean free path λ or the same relaxation time, whose size then cancels from the weak-field Hall coefficient.", "definitions": "The Hall tensor R is that of E = (R B) × J, and is negative for electrons. Its mean is a third of its trace. The Hall density is 1/|eR|, from that mean, and counts the carriers only for a single round pocket. ρλ is the resistivity times an equal path, and its mean is that of the mean conductivity. The Hall mobility is the size of the mean R over the mean resistivity, so in an anisotropic metal it mixes directions. It's left out where the anisotropy is extreme, or puts it above the mobility for every choice of axes. The ballistic conductance is per area of the named plane. x lies along a, y in the plane of a and b, and z at right angles to both.", "tests": "Our tests, as shares of a Hall tensor's largest component (or of 0.5e-10 m³/C, if that is more), for assumed scattering: in the main method, finer meshes and sheets moved about 4,000 metals' tensors at 0 K by a median 0.3%, about one in 100 by over 10%, and the worst by 56%. Our own sum over the triangles stands in for the orbits where the usual sheets failed, where ρλ differs over tenfold between directions, or where the tensors at 0 and 295 K lie very far apart. In PBEsol, VASP with BoltzTraP2 repeated 131 cells of up to 8 atoms within a median 2.5% for equal paths and 5% for equal times, though a tenth were over about 20% off, and the worst 73%. The finer settings moved the mean transverse magnetoresistance at 100 T nm by a median 0.3% of itself and up to 20%, where it's over 0.001%. HSE06's k-mesh is twice as coarse as the others', and neither it nor the phonons' meshes were tested.", "lab_check": "Our Hall coefficients missed their lab check, which was fixed beforehand for equal paths. In 15 nonmagnetic compounds at room temperature, two of them silicides and none an aluminide, the main method's differed from the measured ones by a median 59%, with one sign wrong, and 5 of 14 elements' signs were wrong too. For equal times the compounds' differed by 57%, with no sign wrong. With the phonons' own scattering they differed by 39%, with no sign wrong, in the 14 that gave a value. Most of the measurements are of films or were read off figures, and three doubtful ones were left out. Other studies of three of our worst misses, which we looked for only afterwards, differ from those used by up to tenfold and lie nearer to ours, so these figures may overstate our errors up to twofold.", "doubts": ["Dispersion may matter to its structure, and was left out, so any weakly bound layers or chains may lie too far apart.", "Some of these results are doubtful; see the notes after them."], "with_the_phonons'_scattering": "Its phonons weren't calculated, so its stability is unchecked too.", "Hall_coefficient_at_295_K_for_assumed_scattering_1e-10_m3_C": {"r²SCAN": {"equal_mean_free_paths": {"field along a": -72.9, "field along b": 102.0, "field along c": -134.0, "mean": -35.1}, "equal_relaxation_times": {"field along a": -266.0, "field along b": -145.0, "field along c": -312.0, "mean": -241.0}}, "PBEsol": {"equal_mean_free_paths": {"field along a": -21.5, "field along b": 43.2, "field along c": -57.8, "mean": -12.0}, "equal_relaxation_times": {"field along a": -94.1, "field along b": -59.1, "field along c": -130.0, "mean": -94.5}}, "LAK": {"equal_mean_free_paths": {"field along a": -304.0, "field along b": 195.0, "field along c": -385.0, "mean": -165.0}, "equal_relaxation_times": {"field along a": -714.0, "field along b": -365.0, "field along c": -755.0, "mean": -611.0}}, "r²SCAN with spin–orbit coupling": {"equal_mean_free_paths": {"field along a": -65.4, "field along b": 2.98, "field along c": -96.5, "mean": -53.0}, "equal_relaxation_times": {"field along a": -167.0, "field along b": -134.0, "field along c": -227.0, "mean": -176.0}}}, "no_result": {"HSE06": "It has a gap, or at least no Fermi surface that could be resolved at 0 K."}, "its_mean_for_equal_paths": {"sign": "All 4 methods with a value have it negative, though they share that assumption.", "range_across_methods_1e-10_m3_C": 153.0, "as_percent_of_their_mean_size": 230.0}, "from_that_mean": {"r²SCAN": {"sign": "as of electrons", "Hall_density_1e22_per_cm3": 0.178, "Hall_density_per_atom": 0.051, "Hall_mobility_for_each_nm_of_path_cm2_V_s": 1.44}, "PBEsol": {"sign": "as of electrons", "Hall_density_1e22_per_cm3": 0.519, "Hall_density_per_atom": 0.149, "Hall_mobility_for_each_nm_of_path_cm2_V_s": 0.867}, "LAK": {"sign": "as of electrons", "Hall_density_1e22_per_cm3": 0.0379, "Hall_density_per_atom": 0.0109, "Hall_mobility_for_each_nm_of_path_cm2_V_s": 3.66}, "r²SCAN with spin–orbit coupling": {"sign": "as of electrons", "Hall_density_1e22_per_cm3": 0.118, "Hall_density_per_atom": 0.0338, "Hall_mobility_for_each_nm_of_path_cm2_V_s": 2.35}}, "by_band_in_r²SCAN_for_equal_paths": {"about": "The bands near the Fermi level, upwards in energy, but for those with next to no part. Two that a screw axis sticks together on a face of the zone count as one.", "bands": [{"percent_of_the_conductivity": 0.0, "part_of_the_mean_Hall_coefficient_1e-10_m3_C": 0.033}, {"percent_of_the_conductivity": 2.4, "part_of_the_mean_Hall_coefficient_1e-10_m3_C": 27.1}, {"percent_of_the_conductivity": 49.9, "part_of_the_mean_Hall_coefficient_1e-10_m3_C": 127.0}, {"percent_of_the_conductivity": 47.7, "part_of_the_mean_Hall_coefficient_1e-10_m3_C": -189.0}]}, "magnetoresistance": {"about": "The rise of the resistivity in a field, in % and to no finer than 0.001, for equal paths. It depends only on the field times the path. A mean is over fields and currents along x, y and z. These values have no lab check.", "transverse_mean": {"r²SCAN": {"100 T nm": 3.7, "1000 T nm": 160.0}, "PBEsol": {"100 T nm": 3.2, "1000 T nm": 120.0}, "LAK": {"100 T nm": 5.0, "1000 T nm": 230.0}, "r²SCAN with spin–orbit coupling": {"100 T nm": 2.5, "1000 T nm": 130.0}}, "longitudinal_mean": {"r²SCAN": {"100 T nm": 0.79, "1000 T nm": 10.0}, "PBEsol": {"100 T nm": 0.97, "1000 T nm": 13.0}, "LAK": {"100 T nm": 0.75, "1000 T nm": 8.8}, "r²SCAN with spin–orbit coupling": {"100 T nm": 0.47, "1000 T nm": 6.3}}, "in_r²SCAN_at_100_T_nm": {"field along x": {"current along x": 0.5, "current along y": 3.0, "current along z": 2.3}, "field along y": {"current along x": 5.0, "current along y": 1.1, "current along z": 7.0}, "field along z": {"current along x": 1.9, "current along y": 3.1, "current along z": 0.77}}}, "Fermi_surface": {"r²SCAN": {"rho_lambda_1e-16_ohm_m2": {"along a": 174.0, "along b": 408.0, "along c": 246.0, "mean": 244.0}, "mean_speed_1e5_m_s": 3.77, "ballistic_conductance_1e15_S_m2": {"(001)": 0.0291, "(100)": 0.0372, "(010)": 0.021, "(110)": 0.036, "(101)": 0.036, "(011)": 0.029, "(111)": 0.0354}}, "PBEsol": {"rho_lambda_1e-16_ohm_m2": {"along a": 99.2, "along b": 223.0, "along c": 141.0, "mean": 139.0}, "mean_speed_1e5_m_s": 4.0, "ballistic_conductance_1e15_S_m2": {"(001)": 0.0508, "(100)": 0.0658, "(010)": 0.0376, "(110)": 0.0637, "(101)": 0.063, "(011)": 0.0515, "(111)": 0.0619}}, "LAK": {"rho_lambda_1e-16_ohm_m2": {"along a": 320.0, "along b": 759.0, "along c": 452.0, "mean": 451.0}, "mean_speed_1e5_m_s": 3.39, "ballistic_conductance_1e15_S_m2": {"(001)": 0.0159, "(100)": 0.0201, "(010)": 0.0114, "(110)": 0.0195, "(101)": 0.0196, "(011)": 0.0157, "(111)": 0.0192}}, "r²SCAN with spin–orbit coupling": {"rho_lambda_1e-16_ohm_m2": {"along a": 171.0, "along b": 314.0, "along c": 232.0, "mean": 225.0}, "mean_speed_1e5_m_s": 3.92, "ballistic_conductance_1e15_S_m2": {"(001)": 0.0299, "(100)": 0.0384, "(010)": 0.0268, "(110)": 0.0373, "(101)": 0.0384, "(011)": 0.0311, "(111)": 0.0377}}}, "at_0_K": {"Hall_coefficient_1e-10_m3_C": {"r²SCAN": {"equal_mean_free_paths": {"field along a": -66.3, "field along b": 119.0, "field along c": -149.0, "mean": -31.9}, "equal_relaxation_times": {"field along a": -328.0, "field along b": -162.0, "field along c": -369.0, "mean": -286.0}}, "PBEsol": {"equal_mean_free_paths": {"field along a": 14.9, "field along b": 52.5, "field along c": -36.1, "mean": 10.4}, "equal_relaxation_times": {"field along a": -94.2, "field along b": -63.4, "field along c": -139.0, "mean": -98.8}}, "LAK": {"equal_mean_free_paths": {"field along a": -374.0, "field along b": 300.0, "field along c": -441.0, "mean": -172.0}, "equal_relaxation_times": {"field along a": -961.0, "field along b": -434.0, "field along c": -967.0, "mean": -787.0}}, "HSE06": "It has a gap, or at least no Fermi surface that could be resolved at 0 K.", "r²SCAN with spin–orbit coupling": {"equal_mean_free_paths": {"field along a": -63.4, "field along b": 4.12, "field along c": -97.4, "mean": -52.2}, "equal_relaxation_times": {"field along a": -177.0, "field along b": -141.0, "field along c": -239.0, "mean": -185.0}}}, "largest_change_of_a_component_with_finer_meshes_and_sheets_in_r²SCAN": {"equal_mean_free_paths": {"1e-10_m3_C": 0.45, "percent_of_the_largest_component": 0.3}, "equal_relaxation_times": {"1e-10_m3_C": 1.1, "percent_of_the_largest_component": 0.3}}}, "copper_calculated_likewise": {"Hall_coefficient_at_295_K_1e-10_m3_C": {"with_the_phonons'_scattering": {"r²SCAN": -0.399, "PBEsol": -0.389, "RPBE": -0.477}, "equal_mean_free_paths": {"r²SCAN": -0.357, "PBEsol": -0.358, "LAK": -0.35, "HSE06": -0.375}, "equal_relaxation_times": {"r²SCAN": -0.452, "PBEsol": -0.453, "LAK": -0.444, "HSE06": -0.472}}, "transverse_magnetoresistance_at_100_T_nm_percent": {"r²SCAN": 0.027, "PBEsol": 0.027, "LAK": 0.027, "HSE06": 0.028}}, "structure_in_r²SCAN": {"conventional_cell": {"lengths_A": [4.3622, 12.9829, 6.0796], "angles_deg": [90.0, 90.0, 90.0]}, "primitive_vectors_A": [[-2.1811, 6.4915, 3.0398], [2.1811, -6.4915, 3.0398], [2.1811, 6.4915, -3.0398]], "fractional_sites": [["Cu", 0.3299, 0.0001, 0.3297], ["Cu", 0.6704, 0.0001, 0.6703], ["Sn", 0.0266, 0.0266, 0.0], ["Te", 0.721, 0.221, 0.5], ["Te", 0.4569, 0.2772, 0.1797], ["Te", 0.0975, 0.2772, 0.8203]]}, "notes_on_the_results": {"doubts": ["In r²SCAN, LAK and r²SCAN with spin–orbit coupling its Fermi surface is small, so a slight shift of its bands or slight doping could change these values greatly.", "It has a gap, or nearly one, in HSE06, so it may be no metal. A hybrid's coarse mesh can open a false gap.", "For a field along at least one axis, the Hall coefficient's sign depends on the scattering.", "In r²SCAN its bands' parts of the mean Hall coefficient for equal paths nearly cancel, so unequal scattering could change even its sign.", "In r²SCAN its ρλ differs 2.3-fold between directions, so a polycrystal's Hall coefficient can lie far from this mean."]}, "run_times": ["relaxation of the crystal in our DFT code, with no result as it ran out of memory: 390 s on 32 vCPUs (AMD EPYC).", "r²SCAN relaxation of the crystal, with a search for lower electronic states, in our DFT code (6 atoms): 1,163 s on 60 vCPUs (Intel Xeon).", "r²SCAN Fermi sheets at 295 K, with their orbits in a magnetic field, in our DFT code (6 atoms): 104 s on 16 vCPUs (Intel Xeon).", "r²SCAN Fermi sheets at 0 K, with their orbits in a magnetic field, in our DFT code, 2 runs (6 atoms): 32 to 199 s each on 16 vCPUs (AMD EPYC, Intel Xeon).", "PBEsol Fermi sheets at 295 K, with their orbits in a magnetic field, in our DFT code (6 atoms): 47 s on 16 vCPUs (AMD EPYC).", "PBEsol Fermi sheets at 0 K, with their orbits in a magnetic field, in our DFT code (6 atoms): 81 s on 16 vCPUs (Intel Xeon).", "LAK Fermi sheets at 295 K, with their orbits in a magnetic field, in our DFT code (6 atoms): 165 s on 16 vCPUs (Intel Xeon).", "LAK Fermi sheets at 0 K, with their orbits in a magnetic field, in our DFT code (6 atoms): 151 s on 16 vCPUs (Intel Xeon).", "HSE06 Fermi sheets at 295 K, with their orbits in a magnetic field, in our DFT code (6 atoms): 173 s on 16 vCPUs (AMD EPYC).", "HSE06 Fermi sheets at 0 K, with their orbits in a magnetic field, in our DFT code (6 atoms): 301 s on 16 vCPUs (Intel Xeon).", "r²SCAN with spin–orbit coupling Fermi sheets at 295 K, with their orbits in a magnetic field, in our DFT code (6 atoms): 155 s on 16 vCPUs (AMD EPYC).", "r²SCAN with spin–orbit coupling Fermi sheets at 0 K, with their orbits in a magnetic field, in our DFT code (6 atoms): 287 s on 16 vCPUs (Intel Xeon)."]}